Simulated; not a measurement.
{"formula": "Ba(VO)2(AsO4)2", "space_group": "Cc", "property": "band gap", "method": {"name": "HSE06, without phonons or spin–orbit coupling", "program": "dft", "known_error": "In our tests on seven magnetic oxides of Ti or V, HSE06's gap was 0.9 to 2.2 eV wider than the measured one."}, "notes": ["HSE06's band edges were sought on its k-mesh, at points where the ground state's bands lie at or near their edges, and where its own levels pointed to a narrower gap. So a place that symmetry doesn't fix is usually taken from those bands, and is only rough.", "Excitations within a partly filled d shell can absorb light far below this gap.", "Coordinates of k are in the reciprocal axes of the conventional cell.", "The remaining notes are on the crystal's structure and ground state.", "r²SCAN+U can choose the wrong magnetic order, or give one to a crystal that really has none.", "A U can give moments to a compound with one d electron that really has none, as it does the metal SrVO₃, and VO₂, whose ions really pair."], "caution": "The crystal's structure or ground state is in some doubt; see the notes after the results.", "values": {"band_gap_eV": 3.83, "gap_type": "indirect, but nearly direct", "valence_top_at": "near k = (0.56, 0.19, −0.37)", "conduction_bottom_at": "near k = (0.82, 0.46, 0.02)", "least_direct_gap_eV": 3.84, "least_direct_gap_at": "near k = (0.89, 0.44, 0)", "sizes_of_the_largest_moments_within_atomic_spheres_μB": {"V": 0.72, "O": 0.12}}, "structure": {"cell": {"a": 25.945, "b": 4.662, "c": 18.251, "beta": 134.56}, "sites": [["Ba", "4a", 0, 0.1335, 0], ["Ba", "4a", 0.2438, 0.3208, 0.4992], ["V", "4a", 0.0476, 0.4675, 0.3746], ["V", "4a", 0.1746, 0.2727, 0.725], ["V", "4a", 0.3253, 0.2184, 0.7733], ["V", "4a", 0.4473, 0.0202, 0.1205], ["As", "4a", 0.0768, 0.0104, 0.269], ["As", "4a", 0.1921, 0.2261, 0.1104], ["As", "4a", 0.3073, 0.2804, 0.3842], ["As", "4a", 0.4206, 0.4694, 0.2274], ["O", "4a", 0.0149, 0.1886, 0.1581], ["O", "4a", 0.0371, 0.3, 0.7583], ["O", "4a", 0.0423, 0.3297, 0.4492], ["O", "4a", 0.0978, 0.4279, 0.6455], ["O", "4a", 0.1056, 0.2013, 0.3715], ["O", "4a", 0.1415, 0.0454, 0.1206], ["O", "4a", 0.1472, 0.337, 0.9897], ["O", "4a", 0.1552, 0.0579, 0.803], ["O", "4a", 0.2238, 0.4722, 0.6853], ["O", "4a", 0.2376, 0.4763, 0.3488], ["O", "4a", 0.2602, 0.0214, 0.1437], ["O", "4a", 0.2755, 0.023, 0.8107], ["O", "4a", 0.3457, 0.4458, 0.7015], ["O", "4a", 0.352, 0.1868, 0.5059], ["O", "4a", 0.3581, 0.4639, 0.3752], ["O", "4a", 0.3867, 0.2806, 0.1224], ["O", "4a", 0.4005, 0.0526, 0.8518], ["O", "4a", 0.4541, 0.1629, 0.048], ["O", "4a", 0.4587, 0.215, 0.7369], ["O", "4a", 0.484, 0.3018, 0.3401]], "relaxed_in": "r²SCAN+U (U = 1 eV on V)", "starting_structure": "a calculated one from the Materials Project"}, "ground_state": {"method": "r²SCAN+U", "program": "dft", "energy_above_hull_meV_per_atom": 6, "band_gap_eV": 2.21, "magnetic_order": "antiferromagnetic", "kind_of_order_is_decided_in_this_method": false}, "notes_on_the_results": {"notes": ["The remaining notes are on the crystal's structure and ground state.", "The magnetic order is undecided, since the lowest states are too close to rank with confidence.", "The gap depends on the order: in r²SCAN+U and on the same k-points, another state, with a net moment of 0.5 μB per formula unit, has a gap that is 0.14 eV narrower."]}, "run_times": {"this_property": ["HSE06 single point with band energies (60 atoms, 5 k-points, bands at 8 k-points, spin-polarised): 5.4 min on 32 vCPUs (Intel Xeon)."]}}